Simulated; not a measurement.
{"formula": "Sr3Rh4Sn13", "space_group": "Pm-3n", "property": "optical response and colour of a metal", "method": {"name": "r²SCAN", "program": "dft", "known_error": "In our tests on 21 metals, its reflectance near 633 nm missed the measured one by 4 percentage points in the median, but by 19 to 28 in copper, TiN and AuAl₂, and in an earlier test by 38 in VN."}, "notes": ["The spectrum is that of independent particles, without local fields or spin–orbit coupling. The free electrons' damping isn't calculated, but taken as 0.1 eV. The transitions between bands are smeared by 0.1 eV, and their lifetimes, which would smooth peaks and dips, are left out.", "A reflectance is a flat surface's at normal incidence, and the colour is that of its mirror reflection in daylight. They and ε are means over polarisations. The film is free-standing and has that mean ε, and the sunlight is AM1.5G. The sphere is far smaller than the wavelength, and a value for a range is a mean over photon energy.", "The lowest plasmon is taken as the first energy at which ε₁ rises through zero with an ε₂ under 2, or under 5 if that zero is sharp. The strongest peak of energy loss can lie far higher. Over 8 eV ε₁ often grazes zero, so the plasmon can be many eV wide, and another zero could have counted. Its energy hasn't been tested against measurement."], "values": {"unscreened_plasma_energy_of_free_electrons_eV": 2.39, "lowest_plasmon_eV": 13.92, "interband_onset_eV": null, "reflectance_percent": {"450 nm": 54, "550 nm": 58, "633 nm": 57, "650 nm": 56}, "permittivity_at_633_nm": {"ε1": 1.7, "ε2": 26}, "interband_ε2": {"0.5 eV": 77, "0.75 eV": 45, "1 eV": 39, "1.25 eV": 31, "1.5 eV": 29, "2 eV": 25, "3 eV": 18, "5 eV": 7.0}, "colour_CIELAB": {"L*": 80, "a*": -1, "b*": 2, "C*": 3}, "sunlight_absorbed_by_an_opaque_piece_percent": 41, "daylight_through_a_10_nm_film_percent": 19, "absorption_of_a_small_sphere_in_water_um2_per_um3": {"400 to 700 nm": 13, "700 to 1350 nm": 4.5}, "mean_interband_ε2_from_800_to_2500_nm": 41}, "structure": {"cell": {"a": 9.865}, "sites": [["Sr", "6c", 0.25, 0, 0.5], ["Rh", "8e", 0.25, 0.25, 0.25], ["Sn", "2a", 0, 0, 0], ["Sn", "24k", 0, 0.1535, 0.2993]], "relaxed_in": "r²SCAN", "starting_structure": "a measured one from the Crystallography Open Database"}, "ground_state": {"method": "r²SCAN", "program": "dft", "energy_above_hull_meV_per_atom": 5, "magnetic_order": "none"}, "notes_on_the_results": {"notes": ["The mean ε₁ first rises through zero at 0.80 eV, but with an ε₂ of 43 that is too damped to count as a plasmon. The lowest zero that is sharp, or has little loss, is the plasmon at 13.92 eV.", "The mean ε₂ of the transitions between bands is already over 1 at 0.3 eV, the lowest energy that is looked at, so no onset is given. A clear window, in which it stays under 1 just above the plasmon, is looked for only where the plasmon lies under 5 eV.", "The absorption of a small sphere of it in water has no strong, clear peak between 0.5 and 5 eV, but rises to 76 μm² per μm³ by 5 eV. The sphere's plasmon needs ε₁ near −3.5 and a small ε₂."]}, "run_times": {"this_property": ["r²SCAN single point with independent-particle optics (40 atoms, 5×5×5 k-mesh, 619 bands, k·p interpolation between the k-points): 2.6 min on 16 vCPUs (AMD EPYC)."]}}